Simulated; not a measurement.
{"film": "amorphous InGaZnO₄ (cooled at 270 K/ps)", "defect": "one H in an oxygen vacancy", "method": "Plane-wave PAW DFT in VASP 6.6.1, with the potentials In_d, Ga_d_GW, Zn, O and H, at 450 eV, in a periodic amorphous cell of about 72 metal atoms, made self-consistent at the one k-point (¼, ¼, ¼). Each run begins with a rough one in PBEsol, which in a charged cell gives a BRMIX warning, as it starts from neutral atoms. Every run is a single point at a structure that r²SCAN relaxed in our DFT code, in a cell that a learned potential had quenched. A defect's structure is a minimum from a search about one site. It needn't be the lowest there, nor its charge the stable one. The cell has one defect for about 100 O, and a uniform background cancels any charge. Its O are matched to the perfect film's by the least movement, which also names any vacant site, and a distance from the defect is from the nearest of that site and its H. r²SCAN and LAK are meta-GGAs, and HSE06 is a screened hybrid. A shift is a core electron's binding energy, as XPS sees it, less its element's mean in the perfect cell. An initial-state shift has no hole, and is that of the depth of r²SCAN's 1s level, for the metals too. A shift with the hole comes from the cost in total energy of taking an electron from one atom's O 1s, In 3d, Ga 2p or Zn 2p shell and out of the cell, while the valence electrons relax, without spin, and the atoms and the other core electrons are held. That cost less the 1s level's depth is set against its mean over eight O, or two atoms of that metal, drawn at random from the perfect cell, and the difference is added to the initial-state shift. A defect's cell is aligned with the perfect one on the levels of the half of the atoms that lie furthest from the defect. The atoms described are any hydroxyl's O, the nearest metal to any H on metal and, where electrons are trapped, the nearby metal or pair of metals whose spheres gain most s electrons in r²SCAN. Beside an H, those must also match the metals that hold the electrons in our DFT code. If that leaves no O or no metal, the most changed one is added, which is that within 4 Å whose 1s level the defect moves most, up or down. In, Ga and Zn count as bonded to O within 2.65, 2.35 and 2.5 Å, and to H within 2.45, 2.2 and 2.25, and H to O within 1.3.", "film's_making": "The film is modelled by 8 cubic, periodic and stoichiometric cells of 168 atoms, with no surface and no hydrogen of their own. A learned potential cooled each from a melt, at 270 K/ps from 1,900 to 700 K, at no pressure. r²SCAN relaxed the cells to zero pressure, though a cube keeps a shear stress of about 1 GPa, and aged them: it put a vacancy (neutral, and +2) or a proton at each O, or a hydride beside each metal atom, relaxed, undid that and relaxed again, and kept any form that was over 0.04 eV lower with no O–O or metal–metal bond. A wider search can still find lower ones. A sputtered or ALD film isn't made so, and its structure may differ.", "known_errors": "An initial-state shift can have the wrong sign beside a defect: in our first 450 or so defects, r²SCAN's hole added 0.4 to 1.0 eV at a hydroxyl, and took 0.3 to 1.0 eV from a metal with trapped electrons, 0.2 ± 0.1 from a hydride's metal and 0.1 ± 0.2 from an O beside a vacancy. Beside a charged defect that was alone, with no free carriers, the shifts would be roughly 0.2 eV higher for each positive charge and lower for each negative one, which can be 100% of them, and that isn't added. The few drawn atoms leave the zero of the shifts with a hole unsure by about 0.04 eV, or 8% of a shift of 0.5 eV. In five defects' cells, a cutoff of 600 eV or four k-points moved r²SCAN's shifts by at most 0.01 eV, or 2% of their mean size. Between gases, such shifts were within about 5% of those of PySCF with all electrons, though each metal had only two or three gases. No larger cell was tried, and no second code has repeated a film.", "lab_check": "Against hydroxyls' measured O 1s shifts in eight crystalline hydroxides and oxyhydroxides, r²SCAN's were 14% (0.16 eV) off on average, mostly too small, which passes our bar of 25%. LAK's and HSE06's were 12% off. In amorphous InGaZnO₄, ZnGa₂O₄ and ZnAl₂O₄, seven separations of O 1s from a metal's line, less the same in that metal's own oxide, were 92% (0.23 eV) off in r²SCAN, which misses that bar, though the sources themselves scatter by 0.1 to 0.3 eV. The shifts of metal–metal bonds in GaSe and InSe had the right sign and were 33% too small, but are too few for a test. No shift at a vacancy or a hydride was checked.", "series": "XPS shifts: single H atoms in oxygen vacancies in amorphous InGaZnO₄ (cooled at 270 K/ps)", "cell": {"name": "cell 6, site 80", "atoms_with_no_defect": "In24 Ga24 Zn24 O96", "side_Å": 12.91, "film's_density_g/cm³": 5.75}, "charge": "−1", "hydrogen_is": "H on metal", "metals_about_the_vacant_site_in_the_perfect_film": "In2Zn", "atoms_within_4_Å_of_the_defect_or_described_below,_by_their_numbers_in_this_cell,_xyz_in_Å": "the vacant site: 0.19 -0.08 -0.11; H 167: 0.00 0.00 0.00; In 11: -0.06 1.87 0.08; In 2: 1.05 -1.74 0.39; In 5: -0.64 -0.41 -2.54; O 119: -1.36 1.50 -1.66; O 156: 1.42 1.60 1.61; O 140: 0.52 -2.07 -2.10; O 87: -2.26 -1.26 -1.37; O 77: 0.76 -1.19 2.60; O 86: 0.98 0.88 -2.93; O 107: -0.48 -3.13 0.27; Ga 42: 0.76 0.60 3.00; O 159: 3.28 0.95 -0.69; Ga 45: 2.22 1.81 -1.97; O 155: 1.37 3.05 -0.97; Zn 70: -3.15 0.46 -1.36; Zn 48: -2.04 -2.68 1.19; O 164: -1.14 3.34 0.94; Ga 31: 3.21 1.65 1.08; O 132: -0.92 1.35 3.33; O 129: -2.44 -1.43 2.49; In 18: 3.82 -1.19 0.26; O 89: -3.79 1.17 0.28", "about_this_form": ["Its H is bonded as at charge +1, and metals nearby trap the two further electrons. Except in Ga-rich films with no In, such forms nearly always lie over their site's form at +1 in HSE06, even with the Fermi level at the conduction edge.", "The film doesn't go back once this defect is undone, so its changes include a lasting rearrangement."], "atoms": [{"line": "O 1s of atom 77", "is": "the most changed O within 4 Å", "neighbours_(and_how_many_O_each_metal_has)": "Ga at 1.83 Å (4 O), Ga at 1.85 Å (4 O), In at 2.30 Å (3 O)", "from_the_defect_Å": 2.96, "in_the_perfect_film": "Ga at 1.82 Å (4 O), Ga at 1.85 Å (5 O)", "moved_from_there_Å": 0.08, "initial-state_shift_in_r²SCAN_eV": 0.19, "of_which_the_change_from_the_perfect_film_eV": 0.47, "shift_with_the_hole_eV": {"r²SCAN": 0.28, "LAK": 0.3, "HSE06": 0.28}}, {"line": "In 3d of atom 11", "is": "the nearest metal to an H on metal", "neighbours": "O at 2.01, 2.13, 2.15 and 2.20 Å; H at 1.88 Å; nearest metal Ga at 3.07 Å", "from_the_defect_Å": 1.88, "in_the_perfect_film": "O at 2.02, 2.06, 2.13, 2.17 and 2.23 Å; nearest metal Ga at 3.05 Å", "moved_from_there_Å": 0.11, "initial-state_shift_in_r²SCAN_eV": 0.17, "of_which_the_change_from_the_perfect_film_eV": 0.63, "shift_with_the_hole_eV": {"r²SCAN": 0.06, "LAK": 0.04, "HSE06": 0.06}}, {"line": "In 3d of atom 2", "is": "a metal with a share of the trapped electrons", "neighbours": "O at 2.07, 2.30 and 2.56 Å; H at 2.07 Å; nearest metal In at 2.84 Å", "from_the_defect_Å": 1.93, "in_the_perfect_film": "O at 2.03, 2.11, 2.16, 2.22 and 2.27 Å; nearest metal Ga at 3.00 Å", "moved_from_there_Å": 2.7, "s_electrons_gained_in_r²SCAN": 0.22, "initial-state_shift_in_r²SCAN_eV": 0.38, "of_which_the_change_from_the_perfect_film_eV": 0.09, "shift_with_the_hole_eV": {"r²SCAN": -0.15, "LAK": -0.16, "HSE06": -0.17}}, {"line": "In 3d of atom 18", "is": "a metal with a share of the trapped electrons", "neighbours": "O at 2.07, 2.19, 2.19, 2.23 and 2.41 Å; nearest metal In at 2.84 Å", "from_the_defect_Å": 3.82, "in_the_perfect_film": "O at 2.04, 2.08, 2.11, 2.12 and 2.25 Å; nearest metal Ga at 2.98 Å", "moved_from_there_Å": 0.21, "s_electrons_gained_in_r²SCAN": 0.05, "initial-state_shift_in_r²SCAN_eV": -0.23, "of_which_the_change_from_the_perfect_film_eV": -0.13, "shift_with_the_hole_eV": {"r²SCAN": -0.53, "LAK": -0.59, "HSE06": -0.6}}], "other_atoms_within_4_Å": {"columns": "the atom (and its neighbours), its distance from the defect in Å, its initial-state shift in r²SCAN, and the change in that from the perfect film, in eV", "rows": ["In 5 (5 O, was 6 O) 2.58 0.01 0.68", "O 119 (In2GaZn) 2.62 0.40 0.47", "O 156 (InGa2) 2.68 0.18 0.20", "O 140 (In3Zn, was In2Zn2) 2.83 0.00 0.26", "O 87 (In2Zn, was In2Zn2) 2.93 -0.50 0.03", "O 86 (In2Ga) 3.09 -0.01 0.17", "O 107 (In2Zn) 3.15 -0.34 0.15", "Ga 42 (4 O) 3.16 0.24 0.24", "O 159 (In2Ga2) 3.30 0.30 -0.15", "Ga 45 (4 O) 3.34 0.09 0.10", "O 155 (InGaZn) 3.46 0.18 0.16", "Zn 70 (4 O) 3.47 -0.09 0.10", "Zn 48 (3 O, was 4 O) 3.58 0.54 1.28", "O 164 (In2Zn) 3.65 -0.36 0.05", "Ga 31 (4 O) 3.68 -0.16 -0.07", "O 132 (Ga2Zn) 3.70 0.64 0.26", "O 129 (InGaZn) 3.77 -0.16 0.22", "O 89 (InGaZn, was In2GaZn) 3.98 0.20 0.05"]}, "initial-state_shifts_in_r²SCAN_of_the_cell's_95_O": {"mean_change_from_the_perfect_film_of_the_13_within_4_Å_eV": 0.18, "greatest_eV": {"here": 0.83, "at_the_same_sites_in_the_perfect_film": 0.85}, "number_over_+0.8_eV": {"here": 1, "at_the_same_sites_in_the_perfect_film": 1}}, "rough_addition_to_the_shifts_beside_the_defect_if_it_were_alone,_with_no_background_or_free_carriers,_as_a_point_charge_in_the_film's_calculated_static_permittivity_eV": -0.21, "mean_seconds_for_one_hole_on_16_vCPUs,_with_the_last_two_starting_from_r²SCAN's_orbitals": {"the start in PBEsol": 270, "r²SCAN": 464, "LAK": 559, "HSE06": 2790}, "run_times": ["r²SCAN ground state, with core levels and field gradients, in VASP, 2 runs (168 atoms): 670 to 761 s each on 16 vCPUs (AMD EPYC, Intel Xeon).", "single points with a core hole in r²SCAN, then LAK, then HSE06, in VASP, 4 runs (168 atoms): 2,857 to 4,993 s each on 16 vCPUs (AMD EPYC, Intel Xeon).", "LAK ground state, with core levels and field gradients, in VASP (168 atoms): 814 s on 16 vCPUs (AMD EPYC).", "HSE06 ground state, with core levels and field gradients, in VASP (168 atoms): 3,769 s on 16 vCPUs (AMD EPYC)."]}